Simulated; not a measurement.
{"formula": "Li4MgRh3O8", "space_group": "R-3m", "property": "relaxed structure and formation energy", "method": {"name": "r²SCAN", "program": "dft", "known_error": "On oxides and halides in our tests, it missed measured formation enthalpies by 0.07 eV per atom and volumes by 1% on average. Its competing phases and elements may have used any of our builds. Put on one zero, their energies agreed within 0.13 meV per atom in nine of ten, but about one magnetic run in fifty ended in another state."}, "notes": ["A learned potential took the relaxation's first steps, and DFT finished it. No distortion of lower symmetry was looked for, except any that an order of spins or orbitals brings, so the crystal may be unstable against one.", "The hull is built from a list of measured and predicted phases of these elements, in the same method. Most of those were relaxed by a learned potential and then loosely by DFT, which in a few left the potential's cell as it was.", "In our tests the cohesive energies of 22 transition metals missed by 0.4 eV per atom on average, and a compound carries its elements' errors in proportion.", "The states at the Fermi level are averaged over about 0.1 eV.", "A label such as Li1 counts that element's sites, in the structure's order.", "The formation energy is relative to bcc Li, hcp Mg, fcc Rh and O₂ molecules.", "Our list of phases has no other structure of this formula, so none was compared.", "Without a U, r²SCAN can turn an insulating oxide or halide with moments into a metal.", "r²SCAN can give a metal moments that are too large, or that the real one lacks, and can choose the wrong order."], "caution": "Some of these results are doubtful; see the notes after them.", "structure": {"cell": {"a": 5.991, "c": 14.259}, "sites": [["Li", "3a", 0, 0, 0], ["Li", "9e", 0.5, 0, 0], ["Mg", "3b", 0, 0, 0.5], ["Rh", "9d", 0.5, 0, 0.5], ["O", "6c", 0, 0, 0.2437], ["O", "18h", 0.1639, 0.8361, 0.0896]], "relaxed_in": "r²SCAN", "before_relaxation": {"source": "a calculated one from the Alexandria database", "space_group": "R-3m", "cell": {"a": 6.083, "c": 14.446}, "sites": [["Li", "3a", 0, 0, 0], ["Li", "9e", 0.5, 0, 0], ["Mg", "3b", 0, 0, 0.5], ["Rh", "9d", 0.5, 0, 0.5], ["O", "6c", 0, 0, 0.2431], ["O", "18h", 0.164, 0.836, 0.0897]]}}, "values": {"formation_energy_eV_per_atom": -1.693, "energy_above_hull_meV_per_atom": 0, "cohesive_energy_eV_per_atom": 4.63, "band_gap_eV": 0.0, "states_at_fermi_level_per_eV_per_atom": 0.07, "unenhanced_sommerfeld_coefficient_mJ_per_K2_per_mol_of_atoms": 0.17, "density_g_per_cm3": 5.49, "volume_Å3_per_atom": 9.23, "magnetic_order": "antiferromagnetic", "kind_of_order_is_decided_in_this_method": false, "net_moment_μB_per_formula_unit": 0.0, "dimensions_of_bonding": 3, "is_polar": false, "nearest_neighbours_Å": {"Rh–O": 2.04, "Mg–O": 2.07, "Li–O": 2.13}, "neighbours": {"Li1": "6 O at 2.13 Å [LiO₆ octahedron]", "Li2": "6 O (2 at 2.15 and 4 at 2.16 Å) [LiO₆ octahedron]", "Mg": "6 O at 2.07 Å [MgO₆ octahedron, angles 85 to 95°]", "Rh": "6 O (4 at 2.04 and 2 at 2.05 Å) [RhO₆ octahedron, angles 86 to 94°]", "O1": "3 Rh at 2.05 Å and 3 Li at 2.15 Å", "O2": "2 Rh at 2.04 Å, 1 Mg at 2.07 Å and 3 Li (1 at 2.13 and 2 at 2.16 Å)"}, "shortest_distances_of_other_pairs_Å": {"Li–Mg": 2.94, "Li–Rh": 2.94, "Li–Li": 3.0, "Mg–Rh": 3.0, "Rh–Rh": 3.0}, "lowest_mixture_of_other_formulas": [{"formula": "Li3MgRh2O6", "space_group": "C2/m", "share_of_atoms": 0.675, "formation_energy_eV_per_atom": -1.779, "structure_is_by_analogy": true}, {"formula": "Li13MgRh12O26", "space_group": "P-1", "share_of_atoms": 0.325, "formation_energy_eV_per_atom": -1.508, "structure_is_by_analogy": true}], "energy_above_that_mixture_meV_per_atom": -3}, "notes_on_the_results": {"notes": ["Through its 6 O, Li1 shares edges with 6 Li and 6 Rh, and corners with 6 Mg. Through its 6 O, Li2 shares edges with 6 Li, 2 Mg and 4 Rh, and corners with 6 Rh. Through its 6 O, Mg shares edges with 6 Li and 6 Rh, and corners with 6 Li. Through its 6 O, Rh shares edges with 6 Li, 2 Mg and 4 Rh, and corners with 6 Li.", "The relaxed crystal is itself among the listed phases, one from Alexandria.", "The magnetic order is undecided, since the lowest states are too close to rank with confidence.", "Any gap is under 0.05 eV. Its Fermi level lies about 0.2 eV below a gap of about 1.7 eV, with 2 holes between them for every 32 atoms."]}, "run_times": {"relaxation_and_ground_state": ["The learned potential PET-MAD, first guess at the structure, which DFT may not use (16 atoms): 13 s on 4 vCPUs (AMD EPYC).", "r²SCAN single point, 4 runs (16 atoms): from 6 s (5×5×5 k-mesh, light settings) to 10 s (128 k-points, spin-polarised, light settings) on 4 vCPUs (Intel Xeon), summing to 35 s.", "r²SCAN single point, 8 runs (spin-polarised): from 7 s (32 atoms, 64 k-points, light settings) to 38 s (32 atoms, 864 k-points) on 16 vCPUs, summing to 1.9 min.", "r²SCAN relaxation (16 atoms, 7×7×7 k-mesh, spin-polarised, 6 steps): 7 s on 16 vCPUs (AMD EPYC).", "r²SCAN single point with band energies (32 atoms, 864 k-points, bands at 99 k-points, spin-polarised): 2.1 min on 16 vCPUs (Intel Xeon).", "Together these used 70 vCPU-minutes."]}}